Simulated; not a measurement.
{"film": "amorphous In–Ga–Zn oxide (In:Ga:Zn = 2:3:1)", "defect": "one added H", "method": "Plane-wave PAW DFT in VASP 6.6.1, with the potentials In_d, Ga_d_GW, Zn, O and H, at 450 eV, in a periodic amorphous cell of about 72 metal atoms, made self-consistent at the one k-point (¼, ¼, ¼). Each run begins with a rough one in PBEsol, which in a charged cell gives a BRMIX warning, as it starts from neutral atoms. Every run is a single point at a structure that r²SCAN relaxed in our DFT code, in a cell that a learned potential had quenched. A defect's structure is a minimum from a search about one site. It needn't be the lowest there, nor its charge the stable one. The cell has one defect for about 100 O, and a uniform background cancels any charge. Its O are matched to the perfect film's by the least movement, which also names any vacant site, and a distance from the defect is from the nearest of that site and its H. r²SCAN and LAK are meta-GGAs, and HSE06 is a screened hybrid. A shift is a core electron's binding energy, as XPS sees it, less its element's mean in the perfect cell. An initial-state shift has no hole, and is that of the depth of r²SCAN's 1s level, for the metals too. A shift with the hole comes from the cost in total energy of taking an electron from one atom's O 1s, In 3d, Ga 2p or Zn 2p shell and out of the cell, while the valence electrons relax, without spin, and the atoms and the other core electrons are held. That cost less the 1s level's depth is set against its mean over eight O, or two atoms of that metal, drawn at random from the perfect cell, and the difference is added to the initial-state shift. A defect's cell is aligned with the perfect one on the levels of the half of the atoms that lie furthest from the defect. The atoms described are any hydroxyl's O, the nearest metal to any H on metal and, where electrons are trapped, the nearby metal or pair of metals whose spheres gain most s electrons in r²SCAN. Beside an H, those must also match the metals that hold the electrons in our DFT code. If that leaves no O or no metal, the most changed one is added, which is that within 4 Å whose 1s level the defect moves most, up or down. In, Ga and Zn count as bonded to O within 2.65, 2.35 and 2.5 Å, and to H within 2.45, 2.2 and 2.25, and H to O within 1.3.", "film's_making": "The film is modelled by 8 cubic, periodic and stoichiometric cells of 174 atoms, with no surface and no hydrogen of their own. A learned potential cooled each from a melt, at 10 K/ps from 1,900 to 700 K, at no pressure. r²SCAN relaxed the cells to zero pressure, though a cube keeps a shear stress of about 1 GPa, and aged them: it put a vacancy (neutral, and +2) or a proton at each O, or a hydride beside each metal atom, relaxed, undid that and relaxed again, and kept any form that was over 0.04 eV lower with no O–O or metal–metal bond. A wider search can still find lower ones. A sputtered or ALD film isn't made so, and its structure may differ.", "known_errors": "An initial-state shift can have the wrong sign beside a defect: in our first 450 or so defects, r²SCAN's hole added 0.4 to 1.0 eV at a hydroxyl, and took 0.3 to 1.0 eV from a metal with trapped electrons, 0.2 ± 0.1 from a hydride's metal and 0.1 ± 0.2 from an O beside a vacancy. Beside a charged defect that was alone, with no free carriers, the shifts would be roughly 0.2 eV higher for each positive charge and lower for each negative one, which can be 100% of them, and that isn't added. The few drawn atoms leave the zero of the shifts with a hole unsure by about 0.04 eV, or 8% of a shift of 0.5 eV. In five defects' cells, a cutoff of 600 eV or four k-points moved r²SCAN's shifts by at most 0.01 eV, or 2% of their mean size. Between gases, such shifts were within about 5% of those of PySCF with all electrons, though each metal had only two or three gases. No larger cell was tried, and no second code has repeated a film.", "lab_check": "Against hydroxyls' measured O 1s shifts in eight crystalline hydroxides and oxyhydroxides, r²SCAN's were 14% (0.16 eV) off on average, mostly too small, which passes our bar of 25%. LAK's and HSE06's were 12% off. In amorphous InGaZnO₄, ZnGa₂O₄ and ZnAl₂O₄, seven separations of O 1s from a metal's line, less the same in that metal's own oxide, were 92% (0.23 eV) off in r²SCAN, which misses that bar, though the sources themselves scatter by 0.1 to 0.3 eV. The shifts of metal–metal bonds in GaSe and InSe had the right sign and were 33% too small, but are too few for a test. No shift at a vacancy or a hydride was checked.", "series": "XPS shifts: added H atoms in amorphous In–Ga–Zn oxide (In:Ga:Zn = 2:3:1)", "cell": {"name": "cell 8, site 137", "atoms_with_no_defect": "In24 Ga36 Zn12 O102", "side_Å": 12.92, "film's_density_g/cm³": 5.81}, "charge": "−1", "hydrogen_is": "a hydroxyl", "atoms_within_4_Å_of_the_defect_or_described_below,_by_their_numbers_in_this_cell,_xyz_in_Å": "H 174: 0.00 0.00 0.00; O 151: 0.94 0.24 0.22; O 153: -1.67 -0.37 -0.37; Ga 47: 1.69 -1.51 0.30; Ga 55: -1.90 1.27 0.51; O 106: 0.58 -2.40 -0.91; Ga 25: -1.45 -0.80 -2.14; O 149: -1.12 2.34 -0.98; In 22: 1.52 1.31 -1.98; In 9: 1.17 1.82 1.87; O 124: 0.16 -0.25 -2.91; O 77: -2.17 -0.09 2.11; O 137: -0.96 2.42 1.67; O 170: 1.51 -1.88 2.08; In 5: -0.41 -1.39 2.86; O 98: -1.24 -2.69 1.40; O 76: 0.57 0.43 3.35; In 21: -3.06 -1.72 0.99; O 139: 2.76 -0.49 -2.35; Ga 42: -0.42 -3.70 0.14; O 112: 1.41 3.49 0.56; In 11: 1.49 -2.04 -2.88; O 80: 3.45 -1.69 -0.09; Ga 26: -0.12 3.83 -0.47", "about_this_form": ["Its H is bonded as at charge +1, and metals nearby trap the two further electrons. Except in Ga-rich films with no In, such forms nearly always lie over their site's form at +1 in HSE06, even with the Fermi level at the conduction edge."], "atoms": [{"line": "O 1s of atom 151", "is": "a hydroxyl's O", "neighbours_(and_how_many_O_each_metal_has)": "Ga at 1.91 Å (4 O), In at 2.29 Å (6 O), In at 2.52 Å (4 O); H at 0.997 Å", "from_the_defect_Å": 1.0, "in_the_perfect_film": "Ga at 1.84 Å (4 O), In at 2.15 Å (6 O), In at 2.16 Å (6 O)", "moved_from_there_Å": 0.4, "initial-state_shift_in_r²SCAN_eV": 1.48, "of_which_the_change_from_the_perfect_film_eV": 1.17, "shift_with_the_hole_eV": {"r²SCAN": 1.77, "LAK": 1.92, "HSE06": 1.77}}, {"line": "In 3d of atom 22", "is": "a metal with a share of the trapped electrons", "neighbours": "O at 2.21, 2.26, 2.50 and 2.52 Å; nearest metal In at 2.91 Å", "from_the_defect_Å": 2.82, "in_the_perfect_film": "O at 2.08, 2.15, 2.16, 2.19, 2.39 and 2.47 Å; nearest metal Ga at 3.07 Å", "moved_from_there_Å": 0.39, "s_electrons_gained_in_r²SCAN": 0.33, "initial-state_shift_in_r²SCAN_eV": 0.39, "of_which_the_change_from_the_perfect_film_eV": -0.28, "shift_with_the_hole_eV": {"r²SCAN": -0.29, "LAK": -0.2, "HSE06": -0.35}}], "other_atoms_within_4_Å": {"columns": "the atom (and its neighbours), its distance from the defect in Å, its initial-state shift in r²SCAN, and the change in that from the perfect film, in eV", "rows": ["O 153 (InGa2) 1.75 0.33 0.15", "Ga 47 (4 O) 2.29 0.52 0.41", "Ga 55 (5 O) 2.34 0.29 0.03", "O 106 (InGa2) 2.63 0.58 0.07", "Ga 25 (4 O) 2.71 0.27 -0.04", "O 149 (InGa2, was In2Ga2) 2.77 0.47 0.00", "In 9 (6 O) 2.86 0.04 0.27", "O 124 (In2GaZn) 2.93 0.57 -0.25", "O 77 (In2Ga2) 3.03 0.25 -0.06", "O 137 (In2Ga, was In2Ga2) 3.09 -0.11 -0.41", "O 170 (InGaZn) 3.18 0.24 0.02", "In 5 (5 O) 3.21 0.31 0.12", "O 98 (In2Ga) 3.28 0.15 -0.05", "O 76 (In2Ga) 3.43 0.04 -0.04", "In 21 (6 O) 3.65 -0.03 -0.02", "O 139 (In3Ga) 3.65 0.14 -0.13", "Ga 42 (4 O) 3.72 0.41 0.10", "O 112 (In2Ga2) 3.81 0.00 0.46", "In 11 (6 O) 3.83 0.44 -0.05", "O 80 (Ga3) 3.84 0.34 0.19", "Ga 26 (4 O, was 5 O) 3.86 0.22 -0.19"]}, "initial-state_shifts_in_r²SCAN_of_the_cell's_101_O_other_than_a_hydroxyl's": {"mean_change_from_the_perfect_film_of_the_12_within_4_Å_eV": 0.0, "greatest_eV": {"here": 0.77, "at_the_same_sites_in_the_perfect_film": 0.98}, "number_over_+0.8_eV": {"here": 0, "at_the_same_sites_in_the_perfect_film": 3}}, "rough_addition_to_the_shifts_beside_the_defect_if_it_were_alone,_with_no_background_or_free_carriers,_as_a_point_charge_in_the_film's_calculated_static_permittivity_eV": -0.2, "mean_seconds_for_one_hole_on_16_vCPUs,_with_the_last_two_starting_from_r²SCAN's_orbitals": {"the start in PBEsol": 258, "r²SCAN": 445, "LAK": 506, "HSE06": 2738}, "run_times": ["r²SCAN ground state, with core levels and field gradients, in VASP, 2 runs (174 to 175 atoms): 685 to 725 s each on 16 vCPUs (AMD EPYC, Intel Xeon).", "single points with a core hole in r²SCAN, then LAK, then HSE06, in VASP, 2 runs (175 atoms): 3,556 to 4,343 s each on 16 vCPUs (Intel Xeon).", "LAK ground state, with core levels and field gradients, in VASP (175 atoms): 731 s on 16 vCPUs (Intel Xeon).", "HSE06 ground state, with core levels and field gradients, in VASP (175 atoms): 2,861 s on 16 vCPUs (Intel Xeon)."]}